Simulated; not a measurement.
{"formula": "WSe2", "space_group": "P-6m2", "property": "refractive index and optical absorption", "method": {"name": "r²SCAN with spin–orbit coupling, by independent particles, with the shift that would give HSE06's gap without the coupling, and without excitons, local fields or phonons", "program": "dft", "known_error": "In our tests it missed 15 measured gaps of compounds of Tl, Pb or Bi by 0.4 eV on average, mostly too low, and eight refractive indices were 4% too high."}, "notes": ["Each transition is smeared by 0.1 eV, which limits how well an onset is placed.", "Local fields would lower the index and the absorption most for light polarised perpendicular to its layers. In our tests on four layered semiconductors, that index less the one within the layers was 0.2 to 0.6 too high, so a large birefringence may be half the real one, and a small one many times too small or of the wrong sign.", "The onsets share the error of HSE06's gap. In our tests on 150 semiconductors to which it gave 1 to 4 eV, HSE06 missed the measured gap by 0.3 eV on average, and was up to about 1 eV too narrow in ionic ones.", "The remaining notes are on the crystal's structure and ground state.", "The gap in r²SCAN+rVV10 is typically 20 to 30% too narrow, by our tests.", "With spin–orbit coupling a gap in r²SCAN+rVV10 is usually too narrow, so it needn't be nearer the real one than the gap without."], "caution": "Some of these results are doubtful; see the notes after them.", "values": {"refractive_index_at_long_wavelengths": 3.27, "electronic_permittivity": 10.7, "refractive_index_at_589_nm": 3.82, "refractive_index_at_589_nm_by_polarisation": {"across c": 4.19, "along c": 2.94}, "birefringence_at_long_wavelengths": 0.744, "birefringence_at_589_nm": 1.254, "abbe_number": null, "onset_of_direct_absorption_at_1_per_μm_eV": 1.71, "onset_above_band_gap_eV": 0.14, "onset_of_direct_absorption_at_10_per_μm_eV": 2.27, "direct_absorption_at_589_nm_per_μm": 6.3, "efficiency_of_an_ideal_solar_cell_0.5_μm_thick_by_direct_absorption_percent": 25.7}, "measured": ["Measured on WSe2 (P63/mmc): refractive index 4.5 (at 589 nm, only one index listed).", "Measured on WSe2 (P63/mmc): refractive index 3.99 (at 1550 nm, in the basal plane, spectroscopic ellipsometry).", "Measured on WSe2 (P63/mmc): refractive index 4.5.", "Measured on WSe2 (2H, P63/mmc): refractive index 4.35 (single crystal, in the basal plane, 298 K, long-wavelength limit, interference fringes).", "Measured on WSe2 (layered, uniaxial, P63/mmc): size of the birefringence 1.34 (at 1550 nm, optically negative, spectroscopic ellipsometry)."], "structure": {"cell": {"a": 3.297, "c": 7.185}, "sites": [["W", "1a", 0, 0, 0], ["Se", "2h", "1/3", "2/3", 0.2319]], "relaxed_in": "r²SCAN+rVV10", "starting_structure": "a calculated one from the Alexandria database"}, "ground_state": {"method": "r²SCAN+rVV10", "program": "dft", "energy_above_hull_meV_per_atom": 27, "magnetic_order": "none"}, "notes_on_the_results": {"notes": ["Every transition is moved up by 0.34 eV, which without the coupling would make the least direct gap 2.01 eV, as in HSE06. The coupling narrows r²SCAN's least direct gap by 0.31 eV, to 1.36 eV, which the shift makes 1.70 eV. It narrows r²SCAN's band gap by 0.31 eV, and the same change turns the 1.89 eV in HSE06 into 1.58 eV.", "Some polarisation reaches 1 per μm at 1.70 eV, and at 2.68 eV all of them do, a spread of 0.98 eV. By axis, it is first reached at 1.70 eV across c and 2.68 eV along c.", "Up to 9 eV, the mean ε₂, smoothed, has peaks of 13 at 3.6 eV and 11 at 5.4 eV.", "Light of 589 nm lies above the direct gap, so the index there is the real part of a complex one, which we haven't tested and which can change fast with the wavelength. The mean index rises by 0.2956 from 656 to 486 nm, for an Abbe number of 9.5, which doesn't count, since the crystal absorbs at or near those wavelengths.", "Sunlight (AM1.5G) offers 26.2 mA/cm² above the band gap of 1.58 eV, of which a film 500 nm thick on a mirror, with no reflection at its front, absorbs 21.9 by direct transitions. With only the radiative loss of a perfect absorber with that gap, a film's efficiency would be 25.7%.", "Without the coupling, by the same functional and shift, absorption would reach 1 per μm at 2.01 eV, which is 0.12 eV above its band gap of 1.89 eV; the spread between polarisations would be 0.83 eV; at 589 nm the absorption would be 11 per μm and the index 4.04; a film's efficiency would be 20.9%.", "HSE06's own gap with the coupling is 1.46 eV, where this spectrum takes 1.58.", "The remaining notes are on the crystal's structure and ground state.", "The crystal lies 27 meV per atom above another structure of this formula, a measured one (COD 9012193) in space group P6_3/mmc."]}, "run_times": {"this_property": ["r²SCAN single point, 2 runs (3 atoms): 5 s (196 k-points) and 7 s (726 k-points) on 4 vCPUs (AMD EPYC).", "r²SCAN single point with band energies, 2 runs (3 atoms, 196 k-points): 6 s (bands at 13 k-points) and 8 s (bands at 105 k-points) on 4 vCPUs (AMD EPYC).", "HSE06 single point with band energies (3 atoms, 256 k-points, bands at 4 k-points): 12 s on 16 vCPUs (AMD EPYC).", "r²SCAN+SOC single point with band energies (3 atoms, 196 k-points, with a search for the band edges over many further k-points): 10 s on 4 vCPUs (AMD EPYC).", "r²SCAN+SOC single point with independent-particle optics (3 atoms, 324 k-points, 69,984-point k-mesh for the optics, 38 empty bands): 12 min on 16 vCPUs (AMD EPYC).", "r²SCAN single point with independent-particle optics (3 atoms, 324 k-points, 69,984-point k-mesh for the optics, 19 empty bands): 2.5 min on 16 vCPUs (AMD EPYC).", "r²SCAN single point with independent-particle optics (3 atoms, 324 k-points, 19 empty bands): 48 s on 4 vCPUs (AMD EPYC).", "Together these used 4.1 vCPU-hours."]}}